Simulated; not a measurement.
{"series": "O K edges: perfect cells of amorphous In₂O₃", "what_changes": "the cell, or the atom", "about": "These values are gathered from the members' own records, and the series may have further members that aren't given here. A pair of members is compared in the methods that have both. The methods disagree on it if two put it in opposite orders, each by more than any stated margin, and it's otherwise too close to tell if one is within that margin. Signs are counted likewise. A percentage is null where the mean size is within the margin. Agreement between methods doesn't show that they're right.", "quantities": [{"quantity": "the edge of an O drawn at random, in eV", "methods_and_checks": ["Plane-wave PAW DFT in VASP 6.6.1, with the potentials In_d, Ga_d_GW, Zn, O and H, at 450 eV, in a periodic amorphous cell of about 72 metal atoms, made self-consistent at the one k-point (¼, ¼, ¼). Each run begins with a rough one in PBEsol, which in a charged cell gives a BRMIX warning, as it starts from neutral atoms. Every run is a single point at a structure that r²SCAN relaxed in our DFT code, in a cell that a learned potential had quenched. The O K edge is the absorption of X-rays by one O's 1s electron, in the dipole approximation, as the mean of three polarisations. The cell is made self-consistent, without spin, with a whole 1s electron or half of one taken from that O and from the cell, in the meta-GGA r²SCAN or LAK. With that density held, the empty levels are found at four special k-points. A line's energy is its level, plus the cost in total energy of the whole hole in the same functional, plus one constant for each method, which puts crystalline ZnO's highest peak at 537.6 eV, the median of seven published spectra, which span 1.1 eV. Lines are Gaussians, 1 eV wide at half height, and there are no vibrations or excitations of a second electron. Everything is for 528 to 548 eV. The edge is where the cross-section first reaches 0.25 Mb, the mean energy is weighted by it, and a peak is a maximum that stands out by 3% of the highest. An initial-state shift is the depth of r²SCAN's 1s level with no hole, less the mean in the perfect cell. The O were drawn at random. In, Ga and Zn count as bonded to O within 2.65, 2.35 and 2.5 Å, and to H within 2.45, 2.2 and 2.25, and H to O within 1.3. At three sites in r²SCAN with a whole hole, a 3×3×3 mesh in place of the four k-points changed the cross-section by 1% on average, and moved the edge and peaks by at most 0.1 eV, though a faint peak can come or go. No larger cell was tried, and no second code has repeated a spectrum. Six measured peaks of crystalline β-Ga₂O₃, In₂O₃ and Mg(OH)₂ were compared with our nearest ones. On the scale that we had fixed beforehand, from the highest peaks of ZnO and MgO, r²SCAN's with a whole hole were 1.0 eV off on average, or 30% of the peaks' spacing, which misses our bar of 15%. That matched different peaks of MgO, so after seeing the spectra we set the scale here on ZnO alone. On it the miss is 0.5 eV (15%) with a whole hole in either functional, which is no fresh test. Half a hole does as well on the oxides, but gives no separate first peak in the hydroxide. The heights weren't checked, and we found no measured spectrum of a film like these or of a defect."], "members": [{"member": "cell 1, O 103 (In4)", "r²SCAN, whole hole": 531.92, "r²SCAN, half a hole": 531.8, "LAK, whole hole": 531.89}, {"member": "cell 1, O 105 (In4)", "r²SCAN, whole hole": 531.97, "r²SCAN, half a hole": 531.82, "LAK, whole hole": 531.94}, {"member": "cell 1, O 113 (In4)", "r²SCAN, whole hole": 531.47, "r²SCAN, half a hole": 531.29, "LAK, whole hole": 531.44}, {"member": "cell 1, O 151 (In4)", "r²SCAN, whole hole": 531.6, "r²SCAN, half a hole": 531.45, "LAK, whole hole": 531.61}, {"member": "cell 1, O 172 (In4)", "r²SCAN, whole hole": 531.8, "r²SCAN, half a hole": 531.67, "LAK, whole hole": 531.77}, {"member": "cell 1, O 174 (In3)", "r²SCAN, whole hole": 531.3, "r²SCAN, half a hole": 531.15, "LAK, whole hole": 531.27}, {"member": "cell 1, O 73 (In4)", "r²SCAN, whole hole": 531.41, "r²SCAN, half a hole": 531.24, "LAK, whole hole": 531.38}, {"member": "cell 1, O 99 (In4)", "r²SCAN, whole hole": 531.82, "r²SCAN, half a hole": 531.63, "LAK, whole hole": 531.8}, {"member": "cell 2, O 118 (In3)", "r²SCAN, whole hole": 531.2, "r²SCAN, half a hole": 531.03, "LAK, whole hole": 531.15}, {"member": "cell 2, O 122 (In3)", "r²SCAN, whole hole": 531.43, "r²SCAN, half a hole": 531.29, "LAK, whole hole": 531.41}, {"member": "cell 2, O 126 (In4)", "r²SCAN, whole hole": 531.25, "r²SCAN, half a hole": 531.08, "LAK, whole hole": 531.18}, {"member": "cell 2, O 130 (In4)", "r²SCAN, whole hole": 531.39, "r²SCAN, half a hole": 531.27, "LAK, whole hole": 531.3}, {"member": "cell 2, O 171 (In3)", "r²SCAN, whole hole": 531.43, "r²SCAN, half a hole": 531.26, "LAK, whole hole": 531.39}, {"member": "cell 2, O 76 (In3)", "r²SCAN, whole hole": 531.13, "r²SCAN, half a hole": 530.96, "LAK, whole hole": 531.07}, {"member": "cell 2, O 86 (In4)", "r²SCAN, whole hole": 531.51, "r²SCAN, half a hole": 531.3, "LAK, whole hole": 531.48}, {"member": "cell 2, O 90 (In3)", "r²SCAN, whole hole": 531.35, "r²SCAN, half a hole": 531.3, "LAK, whole hole": 531.31}, {"member": "cell 3, O 105 (In3)", "r²SCAN, whole hole": 531.6, "r²SCAN, half a hole": 531.51, "LAK, whole hole": 531.56}, {"member": "cell 3, O 114 (In3)", "r²SCAN, whole hole": 531.33, "r²SCAN, half a hole": 531.1, "LAK, whole hole": 531.29}, {"member": "cell 3, O 115 (In3)", "r²SCAN, whole hole": 531.03, "r²SCAN, half a hole": 530.85, "LAK, whole hole": 530.98}, {"member": "cell 3, O 133 (In3)", "r²SCAN, whole hole": 531.29, "r²SCAN, half a hole": 531.07, "LAK, whole hole": 531.28}, {"member": "cell 3, O 140 (In4)", "r²SCAN, whole hole": 531.94, "r²SCAN, half a hole": 531.81, "LAK, whole hole": 531.91}, {"member": "cell 3, O 77 (In4)", "r²SCAN, whole hole": 531.36, "r²SCAN, half a hole": 531.24, "LAK, whole hole": 531.34}, {"member": "cell 3, O 81 (In3)", "r²SCAN, whole hole": 531.13, "r²SCAN, half a hole": 530.93, "LAK, whole hole": 531.1}, {"member": "cell 3, O 85 (In4)", "r²SCAN, whole hole": 531.82, "r²SCAN, half a hole": 531.68, "LAK, whole hole": 531.81}, {"member": "cell 4, O 101 (In3)", "r²SCAN, whole hole": 531.36, "r²SCAN, half a hole": 531.22, "LAK, whole hole": 531.33}, {"member": "cell 4, O 105 (In4)", "r²SCAN, whole hole": 531.86, "r²SCAN, half a hole": 531.68, "LAK, whole hole": 531.83}, {"member": "cell 4, O 125 (In4)", "r²SCAN, whole hole": 531.6, "r²SCAN, half a hole": 531.46, "LAK, whole hole": 531.55}, {"member": "cell 4, O 126 (In4)", "r²SCAN, whole hole": 531.83, "r²SCAN, half a hole": 531.65, "LAK, whole hole": 531.83}, {"member": "cell 4, O 131 (In4)", "r²SCAN, whole hole": 531.73, "r²SCAN, half a hole": 531.53, "LAK, whole hole": 531.68}, {"member": "cell 4, O 132 (In4)", "r²SCAN, whole hole": 531.87, "r²SCAN, half a hole": 531.73, "LAK, whole hole": 531.88}, {"member": "cell 4, O 151 (In3)", "r²SCAN, whole hole": 531.12, "r²SCAN, half a hole": 531.03, "LAK, whole hole": 531.05}, {"member": "cell 4, O 87 (In4)", "r²SCAN, whole hole": 531.6, "r²SCAN, half a hole": 531.48, "LAK, whole hole": 531.56}, {"member": "cell 5, O 111 (In3)", "r²SCAN, whole hole": 531.26, "r²SCAN, half a hole": 531.19, "LAK, whole hole": 531.14}, {"member": "cell 5, O 120 (In3)", "r²SCAN, whole hole": 531.4, "r²SCAN, half a hole": 531.21, "LAK, whole hole": 531.41}, {"member": "cell 5, O 141 (In4)", "r²SCAN, whole hole": 531.2, "r²SCAN, half a hole": 530.99, "LAK, whole hole": 531.15}, {"member": "cell 5, O 142 (In3)", "r²SCAN, whole hole": 531.46, "r²SCAN, half a hole": 531.37, "LAK, whole hole": 531.43}, {"member": "cell 5, O 151 (In4)", "r²SCAN, whole hole": 531.83, "r²SCAN, half a hole": 531.67, "LAK, whole hole": 531.78}, {"member": "cell 5, O 153 (In4)", "r²SCAN, whole hole": 531.06, "r²SCAN, half a hole": 530.79, "LAK, whole hole": 531.04}, {"member": "cell 5, O 176 (In4)", "r²SCAN, whole hole": 532.16, "r²SCAN, half a hole": 532.09, "LAK, whole hole": 532.16}, {"member": "cell 5, O 78 (In4)", "r²SCAN, whole hole": 531.36, "r²SCAN, half a hole": 531.13, "LAK, whole hole": 531.32}, {"member": "cell 6, O 100 (In3)", "r²SCAN, whole hole": 531.43, "r²SCAN, half a hole": 531.35, "LAK, whole hole": 531.41}, {"member": "cell 6, O 106 (In4)", "r²SCAN, whole hole": 531.99, "r²SCAN, half a hole": 531.89, "LAK, whole hole": 531.98}, {"member": "cell 6, O 157 (In4)", "r²SCAN, whole hole": 531.85, "r²SCAN, half a hole": 531.69, "LAK, whole hole": 531.79}, {"member": "cell 6, O 164 (In4)", "r²SCAN, whole hole": 531.86, "r²SCAN, half a hole": 531.82, "LAK, whole hole": 531.81}, {"member": "cell 6, O 172 (In4)", "r²SCAN, whole hole": 531.52, "r²SCAN, half a hole": 531.38, "LAK, whole hole": 531.47}, {"member": "cell 6, O 174 (In4)", "r²SCAN, whole hole": 531.91, "r²SCAN, half a hole": 531.79, "LAK, whole hole": 531.9}, {"member": "cell 6, O 176 (In4)", "r²SCAN, whole hole": 531.51, "r²SCAN, half a hole": 531.38, "LAK, whole hole": 531.51}, {"member": "cell 6, O 91 (In4)", "r²SCAN, whole hole": 532.08, "r²SCAN, half a hole": 531.93, "LAK, whole hole": 532.05}, {"member": "cell 7, O 103 (In4)", "r²SCAN, whole hole": 531.68, "r²SCAN, half a hole": 531.54, "LAK, whole hole": 531.59}, {"member": "cell 7, O 112 (In4)", "r²SCAN, whole hole": 531.34, "r²SCAN, half a hole": 531.2, "LAK, whole hole": 531.23}, {"member": "cell 7, O 115 (In4)", "r²SCAN, whole hole": 531.75, "r²SCAN, half a hole": 531.73, "LAK, whole hole": 531.73}, {"member": "cell 7, O 123 (In3)", "r²SCAN, whole hole": 531.4, "r²SCAN, half a hole": 531.39, "LAK, whole hole": 531.37}, {"member": "cell 7, O 139 (In3)", "r²SCAN, whole hole": 531.03, "r²SCAN, half a hole": 530.88, "LAK, whole hole": 530.96}, {"member": "cell 7, O 144 (In4)", "r²SCAN, whole hole": 531.32, "r²SCAN, half a hole": 531.26, "LAK, whole hole": 531.27}, {"member": "cell 7, O 153 (In4)", "r²SCAN, whole hole": 531.43, "r²SCAN, half a hole": 531.23, "LAK, whole hole": 531.43}, {"member": "cell 7, O 172 (In4)", "r²SCAN, whole hole": 531.78, "r²SCAN, half a hole": 531.64, "LAK, whole hole": 531.74}], "agreement": {"margin": 0.1, "all methods": {"on_each_member's_sign": {"agree": 56, "disagree": 0}, "on_each_pair's_order": {"agree": 1140, "disagree": 1, "too_close_to_tell": 399}}, "r²SCAN, half a hole against r²SCAN, whole hole": {"on_each_member's_sign": {"agree": 56, "disagree": 0}, "on_each_pair's_order": {"agree": 1156, "disagree": 0, "too_close_to_tell": 384}, "mean_difference": -0.143, "mean_absolute_difference_as_percent_of_the_mean_size": 0.0, "mean_absolute_difference_in_changes_between_members_as_percent_of_their_mean_size": 17.9}, "LAK, whole hole against r²SCAN, whole hole": {"on_each_member's_sign": {"agree": 56, "disagree": 0}, "on_each_pair's_order": {"agree": 1192, "disagree": 0, "too_close_to_tell": 348}, "mean_difference": -0.0361, "mean_absolute_difference_as_percent_of_the_mean_size": 0.0, "mean_absolute_difference_in_changes_between_members_as_percent_of_their_mean_size": 8.9}}}, {"quantity": "the mean energy of an O drawn at random, in eV", "methods_and_checks": ["Plane-wave PAW DFT in VASP 6.6.1, with the potentials In_d, Ga_d_GW, Zn, O and H, at 450 eV, in a periodic amorphous cell of about 72 metal atoms, made self-consistent at the one k-point (¼, ¼, ¼). Each run begins with a rough one in PBEsol, which in a charged cell gives a BRMIX warning, as it starts from neutral atoms. Every run is a single point at a structure that r²SCAN relaxed in our DFT code, in a cell that a learned potential had quenched. The O K edge is the absorption of X-rays by one O's 1s electron, in the dipole approximation, as the mean of three polarisations. The cell is made self-consistent, without spin, with a whole 1s electron or half of one taken from that O and from the cell, in the meta-GGA r²SCAN or LAK. With that density held, the empty levels are found at four special k-points. A line's energy is its level, plus the cost in total energy of the whole hole in the same functional, plus one constant for each method, which puts crystalline ZnO's highest peak at 537.6 eV, the median of seven published spectra, which span 1.1 eV. Lines are Gaussians, 1 eV wide at half height, and there are no vibrations or excitations of a second electron. Everything is for 528 to 548 eV. The edge is where the cross-section first reaches 0.25 Mb, the mean energy is weighted by it, and a peak is a maximum that stands out by 3% of the highest. An initial-state shift is the depth of r²SCAN's 1s level with no hole, less the mean in the perfect cell. The O were drawn at random. In, Ga and Zn count as bonded to O within 2.65, 2.35 and 2.5 Å, and to H within 2.45, 2.2 and 2.25, and H to O within 1.3. At three sites in r²SCAN with a whole hole, a 3×3×3 mesh in place of the four k-points changed the cross-section by 1% on average, and moved the edge and peaks by at most 0.1 eV, though a faint peak can come or go. No larger cell was tried, and no second code has repeated a spectrum. Six measured peaks of crystalline β-Ga₂O₃, In₂O₃ and Mg(OH)₂ were compared with our nearest ones. On the scale that we had fixed beforehand, from the highest peaks of ZnO and MgO, r²SCAN's with a whole hole were 1.0 eV off on average, or 30% of the peaks' spacing, which misses our bar of 15%. That matched different peaks of MgO, so after seeing the spectra we set the scale here on ZnO alone. On it the miss is 0.5 eV (15%) with a whole hole in either functional, which is no fresh test. Half a hole does as well on the oxides, but gives no separate first peak in the hydroxide. The heights weren't checked, and we found no measured spectrum of a film like these or of a defect."], "members": [{"member": "cell 1, O 103 (In4)", "r²SCAN, whole hole": 537.64, "r²SCAN, half a hole": 537.79, "LAK, whole hole": 537.61}, {"member": "cell 1, O 105 (In4)", "r²SCAN, whole hole": 538.35, "r²SCAN, half a hole": 538.54, "LAK, whole hole": 538.35}, {"member": "cell 1, O 113 (In4)", "r²SCAN, whole hole": 538.02, "r²SCAN, half a hole": 538.16, "LAK, whole hole": 538.01}, {"member": "cell 1, O 151 (In4)", "r²SCAN, whole hole": 537.8, "r²SCAN, half a hole": 537.97, "LAK, whole hole": 537.82}, {"member": "cell 1, O 172 (In4)", "r²SCAN, whole hole": 538.38, "r²SCAN, half a hole": 538.57, "LAK, whole hole": 538.38}, {"member": "cell 1, O 174 (In3)", "r²SCAN, whole hole": 538.12, "r²SCAN, half a hole": 538.18, "LAK, whole hole": 538.1}, {"member": "cell 1, O 73 (In4)", "r²SCAN, whole hole": 538.33, "r²SCAN, half a hole": 538.41, "LAK, whole hole": 538.32}, {"member": "cell 1, O 99 (In4)", "r²SCAN, whole hole": 538.16, "r²SCAN, half a hole": 538.32, "LAK, whole hole": 538.14}, {"member": "cell 2, O 118 (In3)", "r²SCAN, whole hole": 538.15, "r²SCAN, half a hole": 538.18, "LAK, whole hole": 538.1}, {"member": "cell 2, O 122 (In3)", "r²SCAN, whole hole": 538.48, "r²SCAN, half a hole": 538.62, "LAK, whole hole": 538.45}, {"member": "cell 2, O 126 (In4)", "r²SCAN, whole hole": 538.55, "r²SCAN, half a hole": 538.49, "LAK, whole hole": 538.52}, {"member": "cell 2, O 130 (In4)", "r²SCAN, whole hole": 538.09, "r²SCAN, half a hole": 538.22, "LAK, whole hole": 538.09}, {"member": "cell 2, O 171 (In3)", "r²SCAN, whole hole": 538.29, "r²SCAN, half a hole": 538.44, "LAK, whole hole": 538.26}, {"member": "cell 2, O 76 (In3)", "r²SCAN, whole hole": 538.03, "r²SCAN, half a hole": 538.1, "LAK, whole hole": 538.01}, {"member": "cell 2, O 86 (In4)", "r²SCAN, whole hole": 538.25, "r²SCAN, half a hole": 538.43, "LAK, whole hole": 538.27}, {"member": "cell 2, O 90 (In3)", "r²SCAN, whole hole": 538.26, "r²SCAN, half a hole": 538.46, "LAK, whole hole": 538.24}, {"member": "cell 3, O 105 (In3)", "r²SCAN, whole hole": 538.54, "r²SCAN, half a hole": 538.74, "LAK, whole hole": 538.52}, {"member": "cell 3, O 114 (In3)", "r²SCAN, whole hole": 538.38, "r²SCAN, half a hole": 538.49, "LAK, whole hole": 538.38}, {"member": "cell 3, O 115 (In3)", "r²SCAN, whole hole": 538.38, "r²SCAN, half a hole": 538.37, "LAK, whole hole": 538.36}, {"member": "cell 3, O 133 (In3)", "r²SCAN, whole hole": 538.49, "r²SCAN, half a hole": 538.61, "LAK, whole hole": 538.45}, {"member": "cell 3, O 140 (In4)", "r²SCAN, whole hole": 538.44, "r²SCAN, half a hole": 538.49, "LAK, whole hole": 538.43}, {"member": "cell 3, O 77 (In4)", "r²SCAN, whole hole": 538.03, "r²SCAN, half a hole": 538.12, "LAK, whole hole": 538.03}, {"member": "cell 3, O 81 (In3)", "r²SCAN, whole hole": 538.02, "r²SCAN, half a hole": 538.12, "LAK, whole hole": 538.02}, {"member": "cell 3, O 85 (In4)", "r²SCAN, whole hole": 538.11, "r²SCAN, half a hole": 538.26, "LAK, whole hole": 538.11}, {"member": "cell 4, O 101 (In3)", "r²SCAN, whole hole": 538.14, "r²SCAN, half a hole": 538.31, "LAK, whole hole": 538.11}, {"member": "cell 4, O 105 (In4)", "r²SCAN, whole hole": 538.56, "r²SCAN, half a hole": 538.69, "LAK, whole hole": 538.54}, {"member": "cell 4, O 125 (In4)", "r²SCAN, whole hole": 538.48, "r²SCAN, half a hole": 538.67, "LAK, whole hole": 538.49}, {"member": "cell 4, O 126 (In4)", "r²SCAN, whole hole": 537.96, "r²SCAN, half a hole": 538.1, "LAK, whole hole": 537.96}, {"member": "cell 4, O 131 (In4)", "r²SCAN, whole hole": 538.26, "r²SCAN, half a hole": 538.39, "LAK, whole hole": 538.24}, {"member": "cell 4, O 132 (In4)", "r²SCAN, whole hole": 537.92, "r²SCAN, half a hole": 538.17, "LAK, whole hole": 537.92}, {"member": "cell 4, O 151 (In3)", "r²SCAN, whole hole": 538.13, "r²SCAN, half a hole": 538.21, "LAK, whole hole": 538.1}, {"member": "cell 4, O 87 (In4)", "r²SCAN, whole hole": 538.36, "r²SCAN, half a hole": 538.45, "LAK, whole hole": 538.36}, {"member": "cell 5, O 111 (In3)", "r²SCAN, whole hole": 538.39, "r²SCAN, half a hole": 538.51, "LAK, whole hole": 538.32}, {"member": "cell 5, O 120 (In3)", "r²SCAN, whole hole": 537.84, "r²SCAN, half a hole": 537.91, "LAK, whole hole": 537.83}, {"member": "cell 5, O 141 (In4)", "r²SCAN, whole hole": 538.13, "r²SCAN, half a hole": 538.07, "LAK, whole hole": 538.11}, {"member": "cell 5, O 142 (In3)", "r²SCAN, whole hole": 538.19, "r²SCAN, half a hole": 538.34, "LAK, whole hole": 538.15}, {"member": "cell 5, O 151 (In4)", "r²SCAN, whole hole": 538.29, "r²SCAN, half a hole": 538.36, "LAK, whole hole": 538.29}, {"member": "cell 5, O 153 (In4)", "r²SCAN, whole hole": 538.07, "r²SCAN, half a hole": 538.08, "LAK, whole hole": 538.07}, {"member": "cell 5, O 176 (In4)", "r²SCAN, whole hole": 538.1, "r²SCAN, half a hole": 538.32, "LAK, whole hole": 538.1}, {"member": "cell 5, O 78 (In4)", "r²SCAN, whole hole": 538.52, "r²SCAN, half a hole": 538.57, "LAK, whole hole": 538.51}, {"member": "cell 6, O 100 (In3)", "r²SCAN, whole hole": 538.54, "r²SCAN, half a hole": 538.69, "LAK, whole hole": 538.52}, {"member": "cell 6, O 106 (In4)", "r²SCAN, whole hole": 538.56, "r²SCAN, half a hole": 538.73, "LAK, whole hole": 538.57}, {"member": "cell 6, O 157 (In4)", "r²SCAN, whole hole": 538.04, "r²SCAN, half a hole": 538.16, "LAK, whole hole": 538.01}, {"member": "cell 6, O 164 (In4)", "r²SCAN, whole hole": 538.61, "r²SCAN, half a hole": 538.71, "LAK, whole hole": 538.61}, {"member": "cell 6, O 172 (In4)", "r²SCAN, whole hole": 538.16, "r²SCAN, half a hole": 538.22, "LAK, whole hole": 538.16}, {"member": "cell 6, O 174 (In4)", "r²SCAN, whole hole": 538.42, "r²SCAN, half a hole": 538.63, "LAK, whole hole": 538.43}, {"member": "cell 6, O 176 (In4)", "r²SCAN, whole hole": 538.12, "r²SCAN, half a hole": 538.22, "LAK, whole hole": 538.11}, {"member": "cell 6, O 91 (In4)", "r²SCAN, whole hole": 538.2, "r²SCAN, half a hole": 538.4, "LAK, whole hole": 538.18}, {"member": "cell 7, O 103 (In4)", "r²SCAN, whole hole": 538.49, "r²SCAN, half a hole": 538.66, "LAK, whole hole": 538.49}, {"member": "cell 7, O 112 (In4)", "r²SCAN, whole hole": 538.65, "r²SCAN, half a hole": 538.71, "LAK, whole hole": 538.63}, {"member": "cell 7, O 115 (In4)", "r²SCAN, whole hole": 537.88, "r²SCAN, half a hole": 538.09, "LAK, whole hole": 537.86}, {"member": "cell 7, O 123 (In3)", "r²SCAN, whole hole": 538.46, "r²SCAN, half a hole": 538.66, "LAK, whole hole": 538.46}, {"member": "cell 7, O 139 (In3)", "r²SCAN, whole hole": 537.81, "r²SCAN, half a hole": 537.92, "LAK, whole hole": 537.76}, {"member": "cell 7, O 144 (In4)", "r²SCAN, whole hole": 537.89, "r²SCAN, half a hole": 537.97, "LAK, whole hole": 537.88}, {"member": "cell 7, O 153 (In4)", "r²SCAN, whole hole": 538.12, "r²SCAN, half a hole": 538.32, "LAK, whole hole": 538.13}, {"member": "cell 7, O 172 (In4)", "r²SCAN, whole hole": 538.17, "r²SCAN, half a hole": 538.32, "LAK, whole hole": 538.18}], "agreement": {"margin": 0.1, "all methods": {"on_each_member's_sign": {"agree": 56, "disagree": 0}, "on_each_pair's_order": {"agree": 1034, "disagree": 1, "too_close_to_tell": 505}}, "r²SCAN, half a hole against r²SCAN, whole hole": {"on_each_member's_sign": {"agree": 56, "disagree": 0}, "on_each_pair's_order": {"agree": 1049, "disagree": 1, "too_close_to_tell": 490}, "mean_difference": 0.123, "mean_absolute_difference_as_percent_of_the_mean_size": 0.0, "mean_absolute_difference_in_changes_between_members_as_percent_of_their_mean_size": 27.7}, "LAK, whole hole against r²SCAN, whole hole": {"on_each_member's_sign": {"agree": 56, "disagree": 0}, "on_each_pair's_order": {"agree": 1131, "disagree": 0, "too_close_to_tell": 409}, "mean_difference": -0.0125, "mean_absolute_difference_as_percent_of_the_mean_size": 0.0, "mean_absolute_difference_in_changes_between_members_as_percent_of_their_mean_size": 7.3}}}]}